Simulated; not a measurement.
{"formula": "CsY(SeO4)2", "space_group": "P-3m1", "property": "point defect", "of": {"defect": "Mg on Y's site"}, "method": {"name": "r²SCAN supercell at one k-point, searched from several starting structures in PBEsol, corrected for its size, and set against HSE06's band edges", "program": "VASP 6.6.1, with our DFT code for the band edges and the permittivity, and pydefect 0.10.1 for the correction", "known_error": "Twenty-four acceptors' levels were 0.26 eV from measured ones on average, and mostly too deep; formation energies were 0.5 eV off for Schottky and Frenkel pairs, nearly all in halides, and a like calculation of neutral oxygen vacancies was 0.8 eV off."}, "notes": ["Charges from +1 to −1 were calculated, in a supercell of 48 atoms whose images lie 10.3 Å apart. There, at one mean-value k-point, away from Γ, VASP relaxed eight defect structures with PBEsol, and then, with r²SCAN, the best at each charge that the defect held. A relaxation stops, often at its first step in the second functional, once it is predicted to gain under 4 meV more in the first or 8 meV in the second, and that gain is counted. One that runs out of steps may have up to 50 meV left. The size correction (after Kumagai and Oba) uses a static permittivity of 5.4 to 6.9 by axis.", "Only the nearest neighbours are listed, so longer bonds may be left out.", "The remaining notes are on the crystal's structure and ground state.", "The gap in r²SCAN is typically 20 to 30% too narrow, by our tests."], "caution": "Some of these results are doubtful; see the notes after them.", "values": {"stable_charges": null, "transition_levels": null, "formation_energy_with_fermi_level_at_valence_band_top_eV": null, "formation_energy_with_fermi_level_in_mid_gap_eV": null}, "structure": {"cell": {"a": 5.701, "c": 8.629}, "sites": [["Cs", "1a", 0, 0, 0], ["Y", "1b", 0, 0, 0.5], ["Se", "2d", "1/3", "2/3", 0.2735], ["O", "2d", "1/3", "2/3", 0.0866], ["O", "6i", 0.1773, 0.8227, 0.3408]], "relaxed_in": "r²SCAN", "starting_structure": "a calculated one from the Open Quantum Materials Database"}, "ground_state": {"method": "r²SCAN", "program": "our DFT code", "energy_above_hull_meV_per_atom": 9, "magnetic_order": "none"}, "notes_on_the_results": {"notes": ["The band edges are HSE06's, by our DFT code, 6.2 eV apart. Aligned by the mean electrostatic potential, HSE06's valence-band top lies 0.85 eV below r²SCAN's, and its conduction-band bottom 0.44 eV above r²SCAN's, whose gap is 4.86 eV with the supercell's settings. Unless it is said below, a deep level stays put while those edges move, so its depth changes by that edge's shift.", "The defect's levels aren't settled, since at a charge of +1 the whole cell rearranged. Started from the same rearrangement, the perfect supercell falls by 0.11 eV in PBEsol, so at the search's rough settings the crystal itself isn't stable.", "The study goes on without counting those runs of the defect, so none of the numbers below is settled. That leaves no calculated state at a charge of +1, though one there may be stable. It may lie far lower, so any formation energy below may be far too high, and any charge beyond those that were calculated is a guess. As the Fermi level rises through the gap, the defect's charge goes from 0 to −1. (0/−1) lies 1.99 eV above the valence-band top and 4.17 eV below the conduction-band bottom: its hole traps itself on a single O (one with 1 Cs, 1 Mg and 1 Se neighbours). That comes from the closed shell's own orbital, counted from the band edge, which avoids the self-interaction that spreads such a carrier. This level moves with that edge, so HSE06's shift is no part of its depth.", "At a charge of −1, it has 6 O at 2.11 Å, where Y had 6 O at 2.23 Å. At a charge of 0 the defect has the trapped hole. 77% of its orbital is on one O, with 13% on another O nearby. The first O's bond to Se, of 1.64 Å, lengthens by 0.09 Å, its bond to Mg, of 2.11 Å, lengthens by 0.46 Å, and its bond to Cs, of 3.36 Å, lengthens by 0.27 Å. The O moves 0.27 Å relative to those neighbours.", "Formation energy, not settled: 0.30 eV with the Fermi level in mid-gap (1.39 eV at the valence-band top and −2.78 eV at the conduction-band bottom), with chemical potentials, counted from the elements at 0 K, of −6.25 eV for Mg and −10.16 eV for Y, in equilibrium with solid Cs₂SeO₄ from the Materials Project, solid MgSeO₄ from the Materials Project, solid MgSe₂O₅ from the Materials Project and solid Y₂(SeO₃)₃ (structure by analogy). By these energies the crystal can't form from O₂ at 1000 K and 1 bar (−1.10 eV for O), so the growth that needs the least of that gas is taken, whether or not it is the best. Where the energy is below zero, the defect would form until it had moved the Fermi level.", "At a charge of 0 the defect can capture an electron from the conduction-band bottom, which frees 4.17 eV. Its luminescence isn't settled, since its levels aren't, so these numbers are only for information. The atoms then move, by 5.9 amu^½ Å in mass-weighted distance, and give 1.54 eV to phonons, so the emission peaks at 2.63 eV. Of that relaxation, 0.43 eV is the correction for the cell's size, mostly for the ions' polarisation beyond it. The motion and its forces are only those within the cell. By the forces that set off that motion, the phonons' mean energy is 61 meV, and so the Huang–Rhys factor is 25. That makes the band 0.72 eV wide at half its height in the cold, and 0.79 eV at 300 K. The two states' parabolas cross 1.1 eV up, which is the classical barrier to capture without light. Any error in HSE06's gap passes into these energies.", "At a charge of +1 at least one starting structure didn't settle, or rearranged the whole cell, and is left out.", "These further numbers aren't settled. A state at a charge of +1 isn't counted, since the whole cell rearranged. If it is counted, then by r²SCAN's own states, at +1, 0 and −1, without the trapped one, (+1/−1) lies 0.91 eV above the valence-band top. A rearranged cell's energy may include the 0.11 eV that the perfect supercell gains too.", "The remaining notes are on the crystal's structure and ground state.", "The crystal lies 9 meV per atom above another structure of this formula, one from Alexandria in space group P-3."]}, "run_times": {"this_property": ["Our DFT code, r²SCAN single point (12 atoms, 48 k-points): 8 s on 4 vCPUs (Intel Xeon).", "Our DFT code, HSE06 single point with band energies (12 atoms, 36 k-points, bands at 2 k-points): 37 s on 16 vCPUs (Intel Xeon).", "Our DFT code, r²SCAN single point with band energies (12 atoms, 100 k-points, bands at 4 k-points): 11 s on 4 vCPUs (Intel Xeon).", "Our DFT code, r²SCAN DFPT Γ-point phonons, permittivity and Born charges with their ground state (12 atoms, 48 k-points, further k-points of its own for the field's response): 26 s on 16 vCPUs (Intel Xeon).", "pydefect, finite-size charge corrections, 12 runs: 2 to 3 s each on 4 vCPUs (AMD EPYC), summing to 30 s.", "Its runs, timed or not, include those on the perfect crystal, and any on an element, but not those behind its hull of competing phases."]}}